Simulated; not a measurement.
{"material": "amorphous SiO₂/largely crystalline HfO₂ with an oxide layer of Ti, at 10.9×10¹⁴ cations/cm²", "family": "thinner and thicker dipole layers between amorphous silica and largely crystalline hafnia", "design": {"dopant": "Ti", "codopant": null, "share": 50, "cations": 12}, "added_cations_1e14_per_cm2": {"Ti": 10.88}, "method": "Learned potentials made this structure. NEP89 quenched the two films, and PET-MAD relaxed them, and then, with every mass set to 25 u, melted the middle of the stack at 5000 K, held it at 3200 K for 4.5 ps, cooled it to 1400 K in 9 ps and then to 100 K, and relaxed it. r²SCAN at 500 eV (PAW, Γ point, dipole correction) then relaxed it for up to 12 steps, towards 0.12 eV/Å. Atoms tagged 0 stayed where the potentials put them, and those tagged 2 moved as one body. The undoped stacks' and crystalline oxides' values were calculated beforehand in the DFT code, with the same PAW files. A threshold shift is the vacuum step of a blank, which is the same stack with a layer of HfO₂, less this stack's. The blank's layer has as many cations as this one. What HSE06 adds to the blank is taken from a blank with eight. No cell was tested for whether bonds still join the silica to the hafnia.", "check_against_measurements": "At this dose the method failed its check. With La, Al and Y, mean shifts from the blank were 0.37 V off, where predicting no shift gives 0.29, though the three came out in the measured order. From the stack with no layer, which wasn't the check's zero, they were 0.20 V off. The measured values were interpolated or scaled from other doses, and the other elements and quantities are unchecked at this one. Measured with Ti alone, in other stacks: about +0.25 V for 1 nm of its oxide (Maeng et al., Applied Physics Letters 96, 082905, 2010).", "limits": "There is no silicon channel, gate metal or fixed charge, and the layer was put at the interface by hand. The potentials have no explicit long-range electrostatics. PET-MAD's energies favour large dipoles more than r²SCAN's do, so it probably exaggerates differences between layers. The slab's free faces can set its gap. The melt's height is fixed by an assumed volume for each oxide, which the added thickness mostly repeats.", "note": "This is one small glass. Its step scatters from glass to glass by 0.6 to 1.2 V, depending on the layer, so only the mean of many is a prediction. A state's shares are as the DFT code divides it among the atoms, and another division would give other shares.", "zero_of_the_shifts": "The blank only adds HfO₂ to HfO₂, which should shift nothing, yet its vacuum step lies 0.41 ± 0.05 V from that of the stack with no layer, for an unknown cause. So the zero of these shifts is unsure by about that much, and those from the blank were mostly more negative than the measured ones. This layer's mean shift is negative from the blank and positive from the stack with no layer, so the calculation doesn't show which way it moves a threshold.", "threshold_shift_of_all_cells_V": {"mean": -0.198, "standard_error": 0.073, "cells": 126, "mean_from_the_stack_with_no_layer": 0.211}, "r2SCAN": {"vacuum_step_hafnia_less_silica_eV": -1.414, "slab_gap_eV": 3.06, "highest_filled_state_shares": {"O": 0.95, "Si": 0.0, "Hf": 0.04, "Ti": 0.0}, "lowest_empty_state_shares": {"O": 0.19, "Si": 0.01, "Hf": 0.02, "Ti": 0.79}, "threshold_shift_V": 0.366, "largest_force_left_eV_per_angstrom": 0.113, "dopants": {"Ti": {"effective_coordination_number": 4.46, "oxygen_bond_angstrom": 1.872, "share_of_its_oxygens_on_Si": 0.38, "share_of_its_oxygens_on_Hf": 0.48}}, "Si_O_Si_bridges": 39, "oxygens_on_one_Si": 18, "O_O_bonds": 0}, "structure_from_the_learned_potentials": {"cell_angstrom": [10.5, 10.5, 30.0], "elements": "O O Si O O Si O O O O Si Si O Si O O Si Si Si O Si O O O Si Si O O O O Si Si O O O O Si O O O O O Si O Si Si O Si O O O O Si O O O O O O O O Si O Si Si Si O O Si O O O O O Hf O O O O O O Hf Hf Hf Hf O Hf Hf O O O O O O O Hf O Hf O O O O O O Hf O Hf Hf O O Hf O Hf O O O O O Hf Hf Hf O O Hf O O O Hf O O O Hf Hf O O Hf O O O O Hf Hf O O O Ti O Ti Ti Ti O O Ti Ti O O O O O O Ti Ti Ti O O O Ti Ti Ti O O O O O O O O O O O", "tags": "100111001101111001110010100101000110100000010100001100010110011111110101211221212111122111112222212112211222112221221111111122221112212212112222111111111111111111111111111111111111", "positions_angstrom": [[10.196, 6.14, 11.075], [4.109, 6.675, 7.483], [1.584, 4.051, 8.006], [1.602, 0.115, 12.285], [8.816, 8.271, 12.115], [1.25, 5.743, 10.631], [2.352, 7.379, 5.73], [8.678, 5.124, 7.623], [4.273, 1.178, 10.592], [8.86, 3.379, 9.75], [1.629, 8.667, 6.45], [9.801, 7.014, 12.417], [0.717, 7.584, 12.914], [1.865, 8.582, 9.632], [6.245, 1.777, 14.728], [1.655, 8.47, 8.077], [7.398, 9.168, 8.539], [9.07, 6.556, 15.316], [0.855, 0.396, 10.849], [5.397, 2.543, 12.424], [3.836, 0.393, 6.308], [2.869, 3.189, 7.538], [4.793, 6.604, 10.991], [0.127, 3.354, 7.842], [4.75, 7.494, 12.366], [7.943, 5.652, 6.259], [7.91, 9.407, 5.439], [1.858, 1.094, 9.724], [6.96, 10.434, 7.619], [1.968, 7.089, 10.129], [5.672, 6.67, 7.903], [6.789, 10.482, 5.998], [5.194, 10.15, 5.758], [3.255, 9.415, 9.808], [6.137, 8.381, 12.283], [5.534, 3.272, 6.664], [7.45, 1.403, 15.76], [0.074, 8.82, 5.962], [6.182, 8.06, 8.599], [6.534, 6.389, 6.572], [7.602, 4.289, 5.387], [2.514, 9.981, 6.056], [3.943, 3.288, 6.309], [7.586, 9.447, 10.13], [9.007, 8.393, 6.165], [7.442, 8.277, 11.278], [3.984, 0.674, 7.914], [2.973, 6.073, 6.477], [8.116, 2.613, 7.29], [3.692, 1.853, 5.554], [2.82, 2.764, 12.304], [1.553, 4.551, 9.575], [9.042, 3.619, 8.138], [3.614, 4.779, 5.655], [7.008, 1.477, 5.354], [6.468, 4.711, 11.634], [8.846, 6.849, 5.612], [2.11, 5.465, 11.988], [7.382, 6.824, 10.559], [8.65, 8.45, 7.763], [5.913, 5.393, 8.871], [3.368, 0.498, 9.43], [10.008, 1.276, 10.967], [9.442, 2.803, 11.178], [4.049, 1.745, 12.095], [6.126, 5.795, 10.483], [0.988, 10.473, 14.91], [8.263, 2.828, 12.321], [7.038, 2.917, 6.124], [0.603, 9.392, 10.271], [1.665, 5.462, 7.228], [3.959, 0.637, 13.321], [0.743, 5.857, 24.64], [1.87, 9.522, 20.206], [3.078, 4.007, 20.537], [8.383, 7.598, 22.631], [5.663, 0.603, 22.826], [1.052, 7.272, 19.22], [8.427, 2.346, 24.585], [4.287, 9.236, 20.925], [0.738, 2.357, 24.645], [7.699, 8.886, 17.302], [2.802, 7.634, 20.458], [8.208, 4.065, 20.45], [5.563, 5.89, 19.173], [0.736, 9.359, 24.646], [7.135, 4.097, 24.213], [8.084, 7.626, 20.556], [4.637, 1.929, 17.046], [6.577, 7.701, 19.077], [4.402, 3.913, 18.844], [4.306, 5.809, 20.85], [8.383, 4.095, 22.627], [8.427, 9.343, 24.591], [5.662, 4.102, 22.823], [1.885, 7.608, 24.217], [0.412, 0.605, 22.829], [3.086, 0.735, 20.461], [3.133, 7.614, 22.63], [4.314, 2.426, 21.017], [6.992, 9.375, 20.975], [8.383, 0.594, 22.633], [5.662, 7.606, 22.825], [9.53, 2.364, 20.975], [5.811, 2.361, 18.727], [0.41, 7.607, 22.83], [4.547, 2.353, 23.112], [7.134, 7.598, 24.216], [9.764, 4.142, 19.144], [10.027, 0.643, 19.158], [1.883, 0.607, 24.22], [8.432, 5.842, 24.586], [9.798, 2.352, 23.114], [10.484, 7.202, 15.753], [5.986, 2.351, 24.64], [3.178, 9.359, 24.59], [4.844, 0.634, 19.373], [9.807, 9.502, 17.01], [0.478, 2.431, 19.258], [0.195, 9.191, 18.941], [2.848, 3.01, 17.214], [9.587, 9.274, 20.918], [3.912, 7.415, 18.818], [8.39, 0.55, 20.492], [3.134, 4.105, 22.627], [3.184, 5.858, 24.581], [3.181, 2.36, 24.588], [9.8, 5.851, 23.114], [3.719, 4.539, 16.108], [7.318, 10.469, 18.825], [1.726, 2.405, 20.873], [9.796, 9.354, 23.117], [7.132, 0.598, 24.217], [7.13, 2.263, 20.293], [5.99, 5.851, 24.637], [4.55, 5.854, 23.108], [9.565, 5.932, 20.919], [0.412, 4.102, 22.829], [1.775, 4.236, 18.871], [1.783, 5.698, 20.972], [1.888, 4.105, 24.215], [4.546, 9.355, 23.115], [5.985, 9.35, 24.643], [3.133, 0.612, 22.633], [2.792, 2.078, 15.397], [6.726, 3.525, 12.992], [0.744, 2.516, 17.069], [4.392, 1.214, 15.301], [2.548, 9.836, 13.659], [0.741, 8.879, 15.957], [5.435, 9.209, 17.608], [0.188, 3.674, 11.735], [2.228, 6.745, 13.569], [4.85, 5.649, 15.425], [1.803, 5.242, 14.352], [8.98, 1.71, 15.345], [9.026, 7.971, 18.79], [7.192, 2.48, 17.041], [6.966, 4.279, 18.696], [6.431, 4.472, 14.824], [1.535, 3.841, 12.977], [3.828, 8.644, 17.016], [7.246, 4.417, 16.616], [7.018, 5.8, 20.66], [7.895, 7.551, 15.831], [3.421, 8.426, 12.565], [0.311, 1.717, 15.441], [0.525, 5.613, 19.691], [5.724, 9.484, 19.58], [8.802, 5.14, 16.146], [7.301, 10.363, 16.087], [9.105, 6.22, 13.695], [2.193, 8.28, 14.765], [2.419, 1.569, 18.694], [4.197, 7.248, 16.075], [1.849, 9.017, 17.425], [3.841, 10.034, 15.59], [5.986, 5.71, 17.014], [4.448, 6.408, 13.6], [0.548, 2.859, 14.162]]}, "structure_after_r2SCAN": {"cell_angstrom": [10.5, 10.5, 30.0], "elements": "O O Si O O Si O O O O Si Si O Si O O Si Si Si O Si O O O Si Si O O O O Si Si O O O O Si O O O O O Si O Si Si O Si O O O O Si O O O O O O O O Si O Si Si Si O O Si O O O O O Hf O O O O O O Hf Hf Hf Hf O Hf Hf O O O O O O O Hf O Hf O O O O O O Hf O Hf Hf O O Hf O Hf O O O O O Hf Hf Hf O O Hf O O O Hf O O O Hf Hf O O Hf O O O O Hf Hf O O O Ti O Ti Ti Ti O O Ti Ti O O O O O O Ti Ti Ti O O O Ti Ti Ti O O O O O O O O O O O", "tags": "100111001101111001110010100101000110100000010100001100010110011111110101211221212111122111112222212112211222112221221111111122221112212212112222111111111111111111111111111111111111", "positions_angstrom": [[10.469, 6.152, 10.988], [4.109, 6.675, 7.483], [1.584, 4.051, 8.006], [1.881, 0.069, 12.254], [9.081, 8.221, 12.03], [1.5, 5.726, 10.566], [2.352, 7.379, 5.73], [8.678, 5.124, 7.623], [4.519, 1.129, 10.504], [8.95, 3.322, 9.751], [1.629, 8.667, 6.45], [10.117, 7.011, 12.334], [1.03, 7.57, 12.865], [2.037, 8.533, 9.603], [6.767, 1.638, 14.524], [1.655, 8.47, 8.077], [7.398, 9.168, 8.539], [9.555, 6.399, 15.188], [1.047, 0.323, 10.866], [5.582, 2.572, 12.412], [3.836, 0.393, 6.308], [2.869, 3.189, 7.538], [5.029, 6.549, 10.965], [0.127, 3.354, 7.842], [5.032, 7.419, 12.324], [7.943, 5.652, 6.259], [7.91, 9.407, 5.439], [2.015, 1.049, 9.749], [6.96, 10.434, 7.619], [2.255, 7.028, 10.029], [5.672, 6.67, 7.903], [6.789, 10.482, 5.998], [5.194, 10.15, 5.758], [3.42, 9.37, 9.755], [6.431, 8.269, 12.303], [5.534, 3.272, 6.664], [7.964, 1.234, 15.555], [0.074, 8.82, 5.962], [6.182, 8.06, 8.599], [6.534, 6.389, 6.572], [7.602, 4.289, 5.387], [2.514, 9.981, 6.056], [3.943, 3.288, 6.309], [7.683, 9.427, 10.118], [9.007, 8.393, 6.165], [7.683, 8.217, 11.231], [3.984, 0.674, 7.914], [2.973, 6.073, 6.477], [8.116, 2.613, 7.29], [3.692, 1.853, 5.554], [3.04, 2.672, 12.142], [1.686, 4.486, 9.564], [9.042, 3.619, 8.138], [3.614, 4.779, 5.655], [7.008, 1.477, 5.354], [6.774, 4.659, 11.532], [8.846, 6.849, 5.612], [2.381, 5.41, 11.898], [7.597, 6.796, 10.448], [8.65, 8.45, 7.763], [5.913, 5.393, 8.871], [3.507, 0.459, 9.434], [10.2, 1.202, 10.954], [9.637, 2.73, 11.128], [4.312, 1.702, 12.0], [6.341, 5.755, 10.428], [1.524, 10.322, 14.831], [8.502, 2.696, 12.299], [7.038, 2.917, 6.124], [0.802, 9.303, 10.339], [1.665, 5.462, 7.228], [4.321, 0.524, 13.158], [1.51, 5.678, 24.418], [2.59, 9.348, 20.0], [3.784, 3.84, 20.334], [9.15, 7.419, 22.409], [6.43, 0.424, 22.604], [1.735, 7.108, 19.066], [9.194, 2.167, 24.363], [5.011, 9.036, 20.719], [1.505, 2.178, 24.423], [8.324, 8.771, 17.14], [3.496, 7.45, 20.266], [8.908, 3.908, 20.235], [6.234, 5.75, 18.977], [1.503, 9.18, 24.424], [7.902, 3.918, 23.991], [8.78, 7.456, 20.356], [5.236, 1.796, 16.868], [7.243, 7.564, 18.893], [5.057, 3.79, 18.634], [5.026, 5.639, 20.661], [9.15, 3.916, 22.405], [9.194, 9.164, 24.369], [6.429, 3.923, 22.601], [2.652, 7.429, 23.995], [1.18, 0.426, 22.607], [3.767, 0.564, 20.252], [3.9, 7.435, 22.408], [5.074, 2.279, 20.761], [7.718, 9.214, 20.794], [9.15, 0.415, 22.411], [6.429, 7.426, 22.603], [10.25, 2.201, 20.764], [6.409, 2.214, 18.586], [1.178, 7.428, 22.608], [5.314, 2.174, 22.89], [7.901, 7.419, 23.994], [10.45, 3.982, 18.94], [10.725, 0.47, 18.978], [2.65, 0.428, 23.998], [9.199, 5.663, 24.364], [10.565, 2.173, 22.892], [10.979, 7.031, 15.614], [6.753, 2.172, 24.418], [3.946, 9.18, 24.368], [5.52, 0.462, 19.188], [10.373, 9.382, 16.86], [1.157, 2.261, 19.092], [0.855, 9.017, 18.783], [3.46, 2.867, 17.028], [10.316, 9.094, 20.712], [4.554, 7.202, 18.621], [9.09, 0.394, 20.284], [3.901, 3.926, 22.405], [3.951, 5.678, 24.359], [3.948, 2.181, 24.366], [10.567, 5.672, 22.892], [4.174, 4.492, 15.961], [8.008, 10.304, 18.638], [2.455, 2.228, 20.692], [10.563, 9.175, 22.895], [7.899, 0.418, 23.995], [7.853, 2.104, 20.05], [6.757, 5.672, 24.415], [5.318, 5.675, 22.886], [10.286, 5.756, 20.717], [1.179, 3.923, 22.607], [2.448, 4.053, 18.691], [2.499, 5.522, 20.771], [2.655, 3.926, 23.993], [5.313, 9.176, 22.893], [6.752, 9.171, 24.421], [3.9, 0.432, 22.411], [3.404, 1.988, 15.205], [7.01, 3.477, 12.904], [1.349, 2.333, 16.924], [4.954, 1.065, 15.131], [2.939, 9.749, 13.511], [1.284, 8.698, 15.823], [6.028, 9.082, 17.481], [0.356, 3.63, 11.697], [2.516, 6.612, 13.5], [5.344, 5.55, 15.274], [2.069, 5.104, 14.252], [9.499, 1.512, 15.168], [9.701, 7.783, 18.596], [7.74, 2.317, 16.836], [7.627, 4.133, 18.486], [6.868, 4.375, 14.666], [1.786, 3.758, 12.844], [4.427, 8.546, 16.869], [7.764, 4.246, 16.46], [7.734, 5.638, 20.445], [8.394, 7.382, 15.721], [3.716, 8.357, 12.428], [0.803, 1.526, 15.352], [1.222, 5.438, 19.493], [6.416, 9.324, 19.416], [9.318, 4.948, 15.954], [7.793, 10.199, 15.895], [9.48, 6.128, 13.57], [2.702, 8.134, 14.657], [3.088, 1.399, 18.502], [4.84, 7.194, 15.903], [2.423, 8.848, 17.265], [4.376, 9.894, 15.439], [6.513, 5.545, 16.855], [4.729, 6.303, 13.517], [1.046, 2.657, 14.077]]}, "run_times": ["melt and quench of 2 cells with the learned potential PET-MAD, 64 runs (180 atoms): 2,387 to 5,662 s each on 4 vCPUs (AMD EPYC, Intel Xeon).", "r²SCAN relaxation, 128 runs (180 atoms): 97 to 650 s each on 16 vCPUs (AMD EPYC, Intel Xeon).", "HSE06 single point, 4 runs (180 atoms): 464 to 600 s each on 16 vCPUs (AMD EPYC)."]}